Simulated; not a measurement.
{"formula": "In2Te2Se", "space_group": "I4_1md", "property": "Seebeck coefficient against doping and temperature", "of": {"carriers": "electrons"}, "method": {"name": "Boltzmann equation at a constant relaxation time, on r²SCAN's bands with spin–orbit coupling and without rVV10", "program": "The DFT code and BoltzTraP2 26.3.1", "known_error": "In our only tests with gaps over 1 eV in r²SCAN, on three oxides and TiCoSb, whose gaps reach 2.2 eV, it fell short of all 14 measured coefficients, typically by a third."}, "notes": ["BoltzTraP2 interpolated the bands from 134 k-points that symmetry leaves distinct, and misses further points near the edges by about 1 meV.", "Each mass is that of one parabolic band with as many electrons and the same conductivity or Seebeck coefficient.", "The values without an axis are for grains of all orientations side by side.", "While one sign of carrier conducts, the coefficient depends on how the relaxation time changes with energy, and not on its length. The second set of values has scattering in proportion to the density of states, which in doped crystals missed measurements by more, nearly always falling short, and sometimes had the wrong sign.", "The highest power factor is sought among the dopings of 10¹⁷ to 10²¹ per cm³ that give the coefficient the carriers' own sign, and leave the Fermi level within 0.5 eV of the gap.", "Doping only moves the Fermi level in the static crystal's bands, which is crude at 10²¹ per cm³. Phonon drag and polarons are left out, and whether the crystal can be so doped or so heated isn't calculated.", "The remaining notes are on the crystal's structure and ground state.", "The gap in r²SCAN+rVV10 is typically 20 to 30% too narrow, by our tests.", "With spin–orbit coupling a gap in r²SCAN+rVV10 is usually too narrow, so it needn't be nearer the real one than the gap without."], "values": {"net_doping_per_cm3": [1e+18, 1e+19, 1e+20, 1e+21], "seebeck_coefficient_microvolt_per_K": {"300 K": [-475, -296, -150, -45], "600 K": [-619, -422, -236, -84], "900 K": [-680, -483, -289, -114]}, "seebeck_coefficient_with_scattering_by_density_of_states_microvolt_per_K": {"300 K": [-305, -124, -38, 0], "600 K": [-467, -272, -108, -26], "900 K": [-557, -361, -177, -54]}, "seebeck_coefficient_by_axis_microvolt_per_K": {"a": {"300 K": [-476, -296, -150, -51], "600 K": [-623, -426, -241, -91], "900 K": [-685, -488, -294, -118]}, "c": {"300 K": [-474, -295, -148, -28], "600 K": [-610, -413, -226, -66], "900 K": [-668, -470, -275, -101]}}, "conductivity_over_relaxation_time_1e18_per_ohm_m_s": {"300 K": [0.069, 0.65, 5.4, 30], "600 K": [0.045, 0.44, 4.1, 27], "900 K": [0.033, 0.33, 3.2, 23]}, "conductivity_over_relaxation_time_by_axis_1e18_per_ohm_m_s": {"a": {"300 K": [0.072, 0.69, 5.7, 33], "600 K": [0.048, 0.47, 4.4, 30], "900 K": [0.036, 0.36, 3.5, 26]}, "c": {"300 K": [0.062, 0.59, 4.9, 24], "600 K": [0.039, 0.39, 3.5, 20], "900 K": [0.027, 0.27, 2.6, 17]}}, "undoped_seebeck_coefficient_microvolt_per_K": {"900 K": 69}, "undoped_seebeck_coefficient_with_scattering_by_density_of_states_microvolt_per_K": {"900 K": 143}, "undoped_seebeck_coefficient_by_axis_microvolt_per_K": {"a": {"900 K": 198}, "c": {"900 K": -597}}, "undoped_conductivity_over_relaxation_time_1e18_per_ohm_m_s": {"900 K": 0.0012}, "undoped_conductivity_over_relaxation_time_by_axis_1e18_per_ohm_m_s": {"a": {"900 K": 0.0015}, "c": {"900 K": 0.00057}}, "undoped_carriers_of_each_sign_per_cm3": {"900 K": 1.6e+16}, "fermi_level_above_the_conduction_band_bottom_eV": {"300 K": [-0.06, 0.01, 0.09, 0.23], "600 K": [-0.21, -0.09, 0.03, 0.21], "900 K": [-0.4, -0.22, -0.04, 0.19]}, "conductivity_mass_in_electron_masses": {"300 K": [0.41, 0.43, 0.52, 0.94], "600 K": [0.63, 0.63, 0.69, 1.1], "900 K": [0.85, 0.85, 0.89, 1.2]}, "seebeck_mass_in_electron_masses": {"300 K": [0.87, 0.98, 1.3, 1.5], "600 K": [1.3, 1.3, 1.4, 1.5], "900 K": [1.4, 1.4, 1.4, 1.4]}, "highest_power_factor_over_relaxation_time_1e10_W_per_m_K2_s": {"300 K": 12, "600 K": 27, "900 K": 36}, "doping_at_that_power_factor_per_cm3": {"300 K": 1e+20, "600 K": 3e+20, "900 K": 4e+20}, "seebeck_coefficient_at_that_power_factor_microvolt_per_K": {"300 K": -132, "600 K": -162, "900 K": -174}, "gap_of_these_bands_eV": 1.41}, "structure": {"cell": {"a": 7.917, "c": 12.769}, "sites": [["In", "8b", 0, 0.2413, 0], ["Te", "8b", 0, 0.2371, 0.2191], ["Se", "4a", 0, 0, 0.6315]], "relaxed_in": "r²SCAN+rVV10", "starting_structure": "a calculated one from the Alexandria database"}, "ground_state": {"method": "r²SCAN+rVV10", "program": "dft", "energy_above_hull_meV_per_atom": 83, "magnetic_order": "none"}, "notes_on_the_results": {"notes": ["The bands have a gap of 1.41 eV, against a gap of 1.54 eV without spin–orbit coupling.", "Within 0.3 eV of their bottom, the conduction bands have minima at Γ (one valley), at the zone-boundary point k = (0.5, 0, 0.5) (4 valleys, 0.05 eV higher), at a point near k = (0.08, 0.02, 0) (one valley, in one spin–orbit branch, 0.21 eV higher), at a point near k = (0.08, 0.08, 0) (4 valleys, in one spin–orbit branch, 0.22 eV higher) and further off at other points. Here k is in the reciprocal axes of the conventional cell. Valleys with a barrier of under 15 meV between them count as one. Where the coupling parts the spins, a valley that is named for a point may lie beside it.", "The undoped values hang on the gap, and the coefficient above all on the assumption that electrons and holes have the same relaxation time. At 900 K they hold only for a perfect crystal, since a real one's defects can outnumber so few carriers. At 300 and 600 K the gap is too wide for the sums to give them."]}, "run_times": {"this_property": ["r²SCAN single point, 2 runs (10 atoms): 15 s (3×3×3 k-mesh) and 34 s (5×5×5 k-mesh) on 4 vCPUs (AMD EPYC).", "r²SCAN single point with band energies, 2 runs (10 atoms, 3×3×3 k-mesh): 19 s (bands at 3 k-points) and 30 s (bands at 21 k-points) on 4 vCPUs (AMD EPYC).", "r²SCAN+SOC single point with band energies, 3 runs (10 atoms, 3×3×3 k-mesh): from 49 s (bands at 18 k-points) to 87 s (bands at 79 k-points) on 16 vCPUs (Intel Xeon), summing to 3.2 min.", "r²SCAN+SOC single point with band energies (10 atoms, 3×3×3 k-mesh, bands at 3 k-points): 34 s on 4 vCPUs (Intel Xeon).", "BoltzTraP2, band interpolation and Boltzmann transport (10 atoms, 16 bands, 134 irreducible k-points): 9 s on 4 vCPUs (AMD EPYC).", "BoltzTraP2, band interpolation and search for valleys (10 atoms, 16 bands, 134 irreducible k-points): 8 s on 4 vCPUs (AMD EPYC).", "Together these used 61 vCPU-minutes."]}}